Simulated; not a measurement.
{"formula": "Rb3NaF4", "space_group": "I4/mmm", "property": "spin–orbit splittings at the band edges", "method": {"name": "r²SCAN with spin–orbit coupling", "program": "dft", "known_error": "In our tests on 11 semiconductors with no atom heavier than tellurium, r²SCAN's split-off energies were typically 5% under the measured ones (in Carrier and Wei, arXiv:cond-mat/0403409), while its gaps are usually too narrow, and its spin splittings have had only one test against measurement (Sakano et al., arXiv:1205.3005)."}, "notes": ["The bands, and so the gap, were made self-consistent with spin–orbit coupling, with no atom moved.", "The crystal has an inversion, which with time reversal keeps every level twofold, so no band's spins are split.", "Coordinates of k are in the reciprocal axes of the conventional cell.", "The remaining notes are on the crystal's structure and ground state.", "The gap of a halide in r²SCAN is typically 25 to 35% too narrow, by our tests."], "structure": {"cell": {"a": 5.451, "c": 10.881}, "sites": [["Rb", "2a", 0, 0, 0], ["Rb", "4d", 0, 0.5, 0.25], ["Na", "2b", 0, 0, 0.5], ["F", "4c", 0, 0.5, 0], ["F", "4e", 0, 0, 0.2912]], "relaxed_in": "r²SCAN", "starting_structure": "a calculated one from the Alexandria database"}, "values": {"r²SCAN_gap_without_the_coupling_eV": 6.18, "r²SCAN_gap_with_the_coupling_eV": 6.16, "valence_top_at": "zone-boundary point k = (0, 0, 1)", "conduction_bottom_at": "Γ", "valence_spin_splitting_meV": 0, "valence_spin_splitting_coefficient_α_eV_Å": 0, "conduction_spin_splitting_meV": 0, "conduction_spin_splitting_coefficient_α_eV_Å": 0}, "ground_state": {"method": "r²SCAN", "program": "dft", "energy_above_hull_meV_per_atom": 67, "magnetic_order": "none"}, "notes_on_the_results": {"notes": ["Without the coupling, neither edge is a threefold level that lies clear of the other bands, so no split-off energy is given."]}, "run_times": {"this_property": ["r²SCAN+SOC single point with band energies (8 atoms, 75 k-points, with a search for the band edges over many further k-points): 8 s on 16 vCPUs (AMD EPYC)."]}}